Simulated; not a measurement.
{"formula": "KSb", "space_group": "P2_1/c", "property": "point defect", "of": {"defect": "Te on Sb's site", "site": ["Sb", "4e", 0.3207, 0.5995, 0.2869]}, "method": {"name": "HSE06 supercell at one k-point, with the atoms held where r²SCAN+rVV10 left them after a search in PBEsol, and corrected for its size", "program": "VASP 6.6.1, with our DFT code for the band gap and the permittivities, and pydefect 0.10.1 for the correction"}, "notes": ["Charges from +1 to −3 were calculated, in a supercell of 48 atoms whose images lie 10.0 Å apart. There, at one mean-value k-point, away from Γ, VASP relaxed 23 defect structures with PBEsol, and then, with r²SCAN+rVV10, the best at each charge that the defect held. A relaxation stops, often at its first step in the second functional, once it is predicted to gain under 4 meV more in the first or 8 meV in the second, and that gain is counted. One that runs out of steps may have up to 50 meV left. The size correction (after Kumagai and Oba) uses a static permittivity of 8.4 to 12.5 by axis. Of two sites it is on the one that is lowest at a charge of +1, by 0.06 eV in PBEsol. Its other charges were started only there, and on another site its levels may differ.", "Only the nearest neighbours are listed, so longer bonds may be left out.", "The remaining notes are on the crystal's structure and ground state.", "Without spin–orbit coupling, a narrow gap in r²SCAN+rVV10 of a compound of Sb, Te, Hg or Tl can be too wide as well as too narrow."], "caution": "The crystal's structure or ground state is in some doubt; see the notes after the results.", "values": {"host_band_gap_eV": 1.23, "stable_charges": [1, 0, -1], "transition_levels": [{"charges": "+1/0", "above_valence_band_eV": 0.69, "below_conduction_band_eV": 0.54}, {"charges": "0/-1", "above_valence_band_eV": 0.96, "below_conduction_band_eV": 0.27}]}, "structure": {"cell": {"a": 7.149, "b": 6.932, "c": 13.352, "beta": 115.02}, "sites": [["K", "4e", 0.2205, 0.0992, 0.3313], ["K", "4e", 0.2403, 0.6675, 0.5325], ["Sb", "4e", 0.3175, 0.1677, 0.6217], ["Sb", "4e", 0.3207, 0.5995, 0.2869]], "relaxed_in": "r²SCAN+rVV10", "starting_structure": "a measured one from the Crystallography Open Database"}, "ground_state": {"method": "r²SCAN+rVV10", "program": "our DFT code", "energy_above_hull_meV_per_atom": 0, "magnetic_order": "none"}, "notes_on_the_results": {"notes": ["VASP then ran HSE06 on four of the defect's structures and on the perfect cell, with the atoms held. Those are the states that were stable in r²SCAN or might become so, and the hybrid hasn't tested any other charge. The valence-band top is the perfect cell's highest level, moved by r²SCAN's step from its k-point to the true top, and the gap of 1.2 eV is HSE06's by our DFT code. These values leave out spin–orbit coupling, which narrows the ground state's gap by 0.03 eV.", "As the Fermi level rises through the gap, the defect's charge goes from +1 to 0, then −1. (+1/0) lies 0.69 eV above the valence-band top and 0.54 eV below the conduction-band bottom. (0/−1) lies 0.96 eV above the valence-band top and 0.27 eV below the conduction-band bottom.", "Counting from the valence-band top, the study from r²SCAN+rVV10's energies, in the same gap, has (+1/0) at 0.55 eV; (0/−1) at 0.92 eV.", "At a charge of +1, it has 2 Sb at 2.89 to 2.94 Å, where Sb had 2 Sb at 2.86 Å. At a charge of 0, with one unpaired electron and 61% of the atoms' spin on two Sb, it has 2 Sb at 3.01 to 3.12 Å and 5 K at 3.48 to 3.66 Å, where Sb had 2 Sb at 2.86 Å and 5 K at 3.51 to 3.64 Å. At a charge of −1, it has 1 Sb at 2.88 Å and 3 K at 3.35 to 3.50 Å, where Sb had 2 Sb at 2.86 Å and 3 K at 3.51 to 3.64 Å (of which 1 Sb is now 4.23 Å away), and lies 0.5 Å off the site, and one Sb atom has moved 0.9 Å away from the defect's site.", "The remaining notes are on the crystal's structure and ground state.", "Learned potentials relaxed some other structures of this formula and put them higher, and DFT didn't calculate them, so one may still be lower."], "on_the_method": {"known_error": "Twenty donors' levels were 0.13 eV from measured ones on average, but the eight deeper than 0.1 eV were 0.3 off and the worst 1.2."}}, "run_times": {"this_property": ["Our DFT code, r²SCAN single point (16 atoms, 18 k-points): 23 s on 4 vCPUs (Intel Xeon).", "Our DFT code, r²SCAN single point (16 atoms, 72 k-points): 11 s on 16 vCPUs (AMD EPYC).", "Our DFT code, r²SCAN single point with band energies, 3 runs (16 atoms, 48 k-points): from 7 s (bands at 33 k-points) to 18 s (bands at 91 k-points) on 16 vCPUs (AMD EPYC), summing to 34 s.", "Our DFT code, HSE06 single point with band energies (16 atoms, 24 k-points, bands at 4 k-points): 3.6 min on 32 vCPUs (AMD EPYC).", "Our DFT code, r²SCAN single point with band energies (16 atoms, 36 k-points, bands at 4 k-points): 18 s on 4 vCPUs (AMD EPYC).", "Our DFT code, r²SCAN DFPT Γ-point phonons, permittivity and Born charges with their ground state (16 atoms, 48 k-points, further k-points of its own for the field's response): 3.0 min on 16 vCPUs (AMD EPYC).", "pydefect, finite-size charge corrections, 28 runs: 2 to 4 s each on 4 vCPUs (AMD EPYC), summing to 68 s.", "Its runs, timed or not, include those on the perfect crystal, and the semilocal search for the defect's structures."]}}